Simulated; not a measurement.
{"fragment": "AlH3Cl", "formula": "AlH3Cl", "face": "RuAl(100)", "about": "Part of a network of reactions for the thermal atomic layer deposition of RuAl on itself. The slab was cut from the crystal at rev-vdW-DF2's lattice (a = 2.993 Å), and is 8.8 Å thick, with its lowest 57% of atoms held and Al outermost. In rev-vdW-DF2 it had the lowest surface energy of 8 endings of 5 low-index faces that aren't polar, each in its smallest cell, at chemical potentials midway between those of the film's equilibria with its two neighbouring solids. In rev-vdW-DF2's tests of this slab with Cl, CO and an adatom, a finer k-mesh than the energies' moved an energy of adsorption by up to 0.02 eV (0.9%), a wider cell (where the site was the same) by 0.02 eV (0.9%), and more held layers by 0.02 eV (1.2%), where the percentages are of those energies' mean size.", "method": "Plane-wave PAW DFT. rev-vdW-DF2 made the structures and vibrations, from starts that learned potentials proposed, and r²SCAN+rVV10, optB88-vdW and RPBE are single points on those structures. optB88-vdW is close kin to rev-vdW-DF2, so their agreement shows little, and RPBE has no dispersion, so it binds large fragments too weakly. A star marks what is adsorbed. Each fragment is alone in its cell on a clean face, where a film that grows is crowded and rough. Energies are electronic, with no zero-point energy unless they say so. The slab is Al48Ru36, with its lowest 48 atoms held, in a cell of 1.07 nm² by 25 Å, with a dipole correction. Its k-mesh is 2×2 shifted for structures and 3×3 for energies, which are extrapolated from a Gaussian smearing of 0.2 eV. Each energy had a search for lower electronic states. rev-vdW-DF2's also tested for a magnet, and the other methods have spin only where it found one. Free molecules and solids were relaxed in rev-vdW-DF2 too, in cells and meshes of their own, and each method has one cutoff for them and the slab. Atoms count as bonded within 1.22 times the sum of their covalent radii plus 0.1 Å, and hollows of different stacking aren't told apart. Wavenumbers are with the slab held still, so by the reduced mass the stretch of a bond to one of its atoms is too low, by up to about half where that atom is much the lighter.", "search": "The learned potential PET-MAD relaxed 40 starts, which were made by docking it at random sites. It then tried 16 changes to the lowest. Another learned potential relaxed 96 more starts. DFT relaxed 2 of the proposed structures.", "known_errors": ["Against 9 binding energies of H, O and small molecules on Ru, Rh and Ir, derived from measurements, the mean absolute error was 0.33 eV (29% of the mean size) in rev-vdW-DF2, 0.49 (43%) in r²SCAN+rVV10, 0.33 (29%) in optB88-vdW and 0.29 (25%) in RPBE. In rev-vdW-DF2, all of them were too strong. RPBE's error is mostly that of NH₃ and two alkanes, which it binds too weakly or not at all. In rev-vdW-DF2, 7 differences between them of over 0.2 eV (0.61 on average) were 25% off, and 100% had the right sign. So rev-vdW-DF2 missed our pass mark (0.2 eV and 25%, with differences under 50% off and 85% right in sign). Trends between faces are barely tested. No measured case had a halogen, a precursor or a large ligand, or was on Mo or a compound.", "In all 26 whole reactions that were checked against tabulated enthalpies (of metal halides, carbonyls and RuO₄), all four methods put the way from the gaseous precursor to the film too far uphill, by a mean 1.6 to 1.9 eV a molecule (47% to 57% of the mean size). Their spread doesn't show this error, and how it's shared among the steps is unknown.", "A random 75 early fragments were searched again, about three times as hard and from another seed. In rev-vdW-DF2 that found a state over 0.1 eV lower (3% of a mean formation energy) in 6 of them, by at most 0.8 eV. The larger ones among them had had about 50 to 65 starts on PET-MAD, where later ones have 112."], "first_starts_that_became_something_else_on_PET-MAD": {"AlH2Cl* + H*": 9, "AlH3* + Cl*": 1, "AlHCl* + 2 H*": 1}, "formation_energy_eV": {"reaction": "Al(solid) + HCl(g) + H2(g) → AlH3Cl*", "rev-vdW-DF2": -3.37, "r²SCAN+rVV10": -3.59, "optB88-vdW": -3.55, "RPBE": -2.74, "range": "0.85 eV, 26% of their mean size (0.22 eV without RPBE)", "signs": "agree"}, "in_rev-vdW-DF2": {"bonded": "Al to 4 Al and 1 Ru; Cl to 1 Al; H to 1 Al (×3)", "bonds_to_the_slab_Å": {"Al1–Al(s)": [2.6, 2.64, 2.64, 2.77], "Al1–Ru(s)": [2.63], "Cl2–Al(s)": [2.42], "H3–Al(s)": [1.82], "H4–Al(s)": [1.77], "H5–Al(s)": [1.77]}, "own_bonds_Å": {"Al1–Cl2": 2.32, "Al1–H3": 1.73, "Al1–H4": 1.77, "Al1–H5": 1.77}, "bader_charge_e": -1.22, "bader_charges_e": {"Al1": 2.14, "Cl2": -0.88, "H3": -0.82, "H4": -0.83, "H5": -0.83}, "work_function_eV": {"clean": 3.36, "with_it": 3.9}, "d_band_centre_of_the_bonded_atoms_when_clean_eV": -1.24, "largest_move_of_a_slab_atom_Å": 0.22, "wavenumbers_cm-1": "101 123 192 261 282 361 628 723 805 974 1165 1221 1249 1278 1372", "poses_and_their_eV_above_it_on_the_structures_mesh": [["Al to 4 Al and 1 Ru; Cl to 1 Al; H to 1 Al (×3)", 0.0], ["Al to 2 Al; Cl to 1 Al; H to 1 Al (×2)", 0.8]], "structure_Å": "Al1 0.00 0.00 1.58; Cl2 0.42 -2.09 2.51; H3 -0.33 1.67 1.86; H4 1.72 0.36 1.85; H5 -1.72 -0.33 1.85; Ru(s) 0.02 -0.11 -1.04; Al(s) -0.42 2.09 0.09; Al(s) 2.18 0.34 0.14; Al(s) -2.15 -0.53 0.14; Al(s) 0.46 -2.29 0.10"}, "run_times": ["a search for a fragment's poses with the learned potential PET-MAD (89 atoms): 236 s on 16 vCPUs (AMD EPYC).", "relaxations with a learned potential, and not DFT (89 atoms): 5 s on one shared H100.", "rev-vdW-DF2 relaxation of a slab, 3 runs (84 to 89 atoms): 28 to 68 s each on 16 vCPUs (AMD EPYC, Intel Xeon).", "rev-vdW-DF2 single point on a slab, with a search for lower electronic states, 3 runs (84 to 89 atoms): 19 to 276 s each on 16 vCPUs (AMD EPYC).", "r²SCAN+rVV10 single point on a slab, with a search for lower electronic states, 2 runs (84 to 89 atoms): 89 to 168 s each on 16 vCPUs (AMD EPYC).", "optB88-vdW single point on a slab, with a search for lower electronic states, 2 runs (84 to 89 atoms): 42 to 45 s each on 16 vCPUs (AMD EPYC).", "RPBE single point on a slab, with a search for lower electronic states, 2 runs (84 to 89 atoms): 21 to 50 s each on 16 vCPUs (AMD EPYC).", "rev-vdW-DF2 force constants of an adsorbate by finite differences in the DFT code (89 atoms): 299 s on 16 vCPUs (AMD EPYC)."]}